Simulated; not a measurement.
{"formula": "BaMnP2O7", "space_group": "P-1", "property": "infrared spectrum", "method": {"name": "r²SCAN+U (U = 1.7 eV on Mn), from the harmonic vibrations at Γ and the Born charges, with those charges from Berry phases, and with the electronic permittivity in HSE06", "program": "dft", "known_error": "In our tests of r²SCAN on 200 measured infrared and Raman lines of 41 crystals, half of the frequencies were within 1.6% and nine in ten within 7%, soft ones worst, but no intensity was compared with a measurement; none of those tests was on a magnet."}, "notes": ["In our tests HSE06's electronic permittivity was 5% below the measured one in MnO, and 7 to 25% below PBEsol+U's in four oxides.", "By symmetry, the optical modes are 33Ag, seen in Raman spectra alone; and 30Au, seen in infrared spectra alone.", "Only a few kinds of bond are examined in naming a mode's motion, so it may also stretch others.", "The lines are at their harmonic, transverse frequencies. Stability away from Γ wasn't calculated. Intensities are areas, averaged over directions and for a mole of the formula as it's written. A relative one has the largest as 100, and is null where symmetry forbids the line. Only the main shares of the kinetic energy are given.", "The remaining notes are on the crystal's structure and ground state.", "In our tests on oxides of divalent Mn or Ni, the gap in r²SCAN with a U was mostly too narrow, by up to 1.8 eV.", "r²SCAN+U can choose the wrong magnetic order, or give one to a crystal that really has none."], "values": {"infrared_active_lines": 30, "strongest_line_cm-1": 1058, "its_intensity_km_per_mol": 1125, "total_intensity_km_per_mol": 7012, "highest_polar_longitudinal_frequency_cm-1": 1257, "lines": [{"frequency_cm-1": 56, "symmetry": "Ag", "relative_intensity": null, "raman_active": true, "kinetic_energy": "Ba 53%, O 21%, Mn 18%"}, {"frequency_cm-1": 69, "symmetry": "Au", "relative_intensity": 4, "raman_active": false, "kinetic_energy": "Ba 45%, O 29%, Mn 16%"}, {"frequency_cm-1": 81, "symmetry": "Ag", "relative_intensity": null, "raman_active": true, "kinetic_energy": "Ba 70%"}, {"frequency_cm-1": 95, "symmetry": "Au", "relative_intensity": 5, "raman_active": false, "kinetic_energy": "Ba 53%, O 26%"}, {"frequency_cm-1": 97, "symmetry": "Ag", "relative_intensity": null, "raman_active": true, "kinetic_energy": "Ba 50%, Mn 35%"}, {"frequency_cm-1": 102, "symmetry": "Ag", "relative_intensity": null, "raman_active": true, "kinetic_energy": "Ba 60%, O 17%, Mn 16%"}, {"frequency_cm-1": 120, "symmetry": "Au", "relative_intensity": 7, "raman_active": false, "kinetic_energy": "O 54%, Mn 42%"}, {"frequency_cm-1": 122, "symmetry": "Ag", "relative_intensity": null, "raman_active": true, "kinetic_energy": "O 52%, Ba 26%, P 19%"}, {"frequency_cm-1": 128, "symmetry": "Ag", "relative_intensity": null, "raman_active": true, "kinetic_energy": "O 48%, Mn 28%"}, {"frequency_cm-1": 137, "symmetry": "Au", "relative_intensity": 11, "raman_active": false, "kinetic_energy": "Ba 47%, O 38%"}, {"frequency_cm-1": 143, "symmetry": "Ag", "relative_intensity": null, "raman_active": true, "kinetic_energy": "O 42%, Mn 30%, P 16%"}, {"frequency_cm-1": 147, "symmetry": "Au", "relative_intensity": 1, "raman_active": false, "kinetic_energy": "O 57%, Ba 17%, Mn 16%", "motion": "turns P₂O₇ groups"}, {"frequency_cm-1": 152, "symmetry": "Ag", "relative_intensity": null, "raman_active": true, "kinetic_energy": "O 70%, P 21%"}, {"frequency_cm-1": 157, "symmetry": "Ag", "relative_intensity": null, "raman_active": true, "kinetic_energy": "O 83%"}, {"frequency_cm-1": 162, "symmetry": "Au", "relative_intensity": 12, "raman_active": false, "kinetic_energy": "O 51%, Mn 19%, P 16%"}, {"frequency_cm-1": 169, "symmetry": "Ag", "relative_intensity": null, "raman_active": true, "kinetic_energy": "O 64%, P 25%", "motion": "shifts P₂O₇ groups"}, {"frequency_cm-1": 170, "symmetry": "Au", "relative_intensity": 2, "raman_active": false, "kinetic_energy": "O 86%", "motion": "bends P₂O₇ groups"}, {"frequency_cm-1": 185, "symmetry": "Au", "relative_intensity": 13, "raman_active": false, "kinetic_energy": "O 59%, Mn 22%, P 16%"}, {"frequency_cm-1": 191, "symmetry": "Ag", "relative_intensity": null, "raman_active": true, "kinetic_energy": "O 73%, Mn 23%"}, {"frequency_cm-1": 191, "symmetry": "Au", "relative_intensity": 6, "raman_active": false, "kinetic_energy": "O 78%", "motion": "bends P₂O₇ groups"}, {"frequency_cm-1": 200, "symmetry": "Ag", "relative_intensity": null, "raman_active": true, "kinetic_energy": "O 74%"}, {"frequency_cm-1": 221, "symmetry": "Ag", "relative_intensity": null, "raman_active": true, "kinetic_energy": "O 54%, Mn 33%"}, {"frequency_cm-1": 234, "symmetry": "Au", "relative_intensity": 6, "raman_active": false, "kinetic_energy": "O 48%, Mn 38%"}, {"frequency_cm-1": 262, "symmetry": "Au", "relative_intensity": 3, "raman_active": false, "kinetic_energy": "O 83%", "motion": "bends P₂O₇ groups"}, {"frequency_cm-1": 264, "symmetry": "Ag", "relative_intensity": null, "raman_active": true, "kinetic_energy": "O 65%, Mn 26%", "motion": "bends P₂O₇ groups"}, {"frequency_cm-1": 287, "symmetry": "Au", "relative_intensity": 24, "raman_active": false, "kinetic_energy": "O 56%, Mn 40%", "motion": "stretches Mn–O"}, {"frequency_cm-1": 291, "symmetry": "Ag", "relative_intensity": null, "raman_active": true, "kinetic_energy": "O 61%, Mn 34%"}, {"frequency_cm-1": 331, "symmetry": "Ag", "relative_intensity": null, "raman_active": true, "kinetic_energy": "O 89%", "motion": "bends P₂O₇ groups"}, {"frequency_cm-1": 336, "symmetry": "Au", "relative_intensity": 0, "raman_active": false, "kinetic_energy": "O 93%", "motion": "bends P₂O₇ groups"}, {"frequency_cm-1": 346, "symmetry": "Ag", "relative_intensity": null, "raman_active": true, "kinetic_energy": "O 91%", "motion": "bends P₂O₇ groups"}, {"frequency_cm-1": 349, "symmetry": "Au", "relative_intensity": 1, "raman_active": false, "kinetic_energy": "O 84%", "motion": "bends P₂O₇ groups"}, {"frequency_cm-1": 355, "symmetry": "Au", "relative_intensity": 0, "raman_active": false, "kinetic_energy": "O 83%", "motion": "bends P₂O₇ groups"}, {"frequency_cm-1": 366, "symmetry": "Ag", "relative_intensity": null, "raman_active": true, "kinetic_energy": "O 84%, P 16%", "motion": "bends P₂O₇ groups"}, {"frequency_cm-1": 453, "symmetry": "Au", "relative_intensity": 0, "raman_active": false, "kinetic_energy": "O 94%", "motion": "bends P₂O₇ groups"}, {"frequency_cm-1": 456, "symmetry": "Ag", "relative_intensity": null, "raman_active": true, "kinetic_energy": "O 94%", "motion": "bends P₂O₇ groups"}, {"frequency_cm-1": 485, "symmetry": "Ag", "relative_intensity": null, "raman_active": true, "kinetic_energy": "O 86%", "motion": "bends P₂O₇ groups"}, {"frequency_cm-1": 488, "symmetry": "Au", "relative_intensity": 8, "raman_active": false, "kinetic_energy": "O 83%, P 16%", "motion": "bends P₂O₇ groups"}, {"frequency_cm-1": 496, "symmetry": "Ag", "relative_intensity": null, "raman_active": true, "kinetic_energy": "O 77%, P 23%", "motion": "bends P₂O₇ groups"}, {"frequency_cm-1": 500, "symmetry": "Au", "relative_intensity": 9, "raman_active": false, "kinetic_energy": "O 79%, P 21%", "motion": "bends P₂O₇ groups"}, {"frequency_cm-1": 519, "symmetry": "Ag", "relative_intensity": null, "raman_active": true, "kinetic_energy": "O 74%, P 26%", "motion": "bends P₂O₇ groups"}, {"frequency_cm-1": 528, "symmetry": "Au", "relative_intensity": 5, "raman_active": false, "kinetic_energy": "O 74%, P 25%", "motion": "bends P₂O₇ groups"}, {"frequency_cm-1": 552, "symmetry": "Au", "relative_intensity": 38, "raman_active": false, "kinetic_energy": "O 69%, P 29%", "motion": "bends P₂O₇ groups"}, {"frequency_cm-1": 559, "symmetry": "Au", "relative_intensity": 28, "raman_active": false, "kinetic_energy": "O 69%, P 29%", "motion": "bends P₂O₇ groups"}, {"frequency_cm-1": 560, "symmetry": "Ag", "relative_intensity": null, "raman_active": true, "kinetic_energy": "O 62%, P 35%", "motion": "bends P₂O₇ groups"}, {"frequency_cm-1": 573, "symmetry": "Ag", "relative_intensity": null, "raman_active": true, "kinetic_energy": "O 75%, P 22%", "motion": "bends P₂O₇ groups"}, {"frequency_cm-1": 604, "symmetry": "Au", "relative_intensity": 2, "raman_active": false, "kinetic_energy": "O 84%, P 16%", "motion": "bends P₂O₇ groups"}, {"frequency_cm-1": 608, "symmetry": "Ag", "relative_intensity": null, "raman_active": true, "kinetic_energy": "O 84%, P 15%", "motion": "bends P₂O₇ groups"}, {"frequency_cm-1": 741, "symmetry": "Au", "relative_intensity": 14, "raman_active": false, "kinetic_energy": "O 51%, P 49%", "motion": "stretches P–O symmetrically"}, {"frequency_cm-1": 752, "symmetry": "Ag", "relative_intensity": null, "raman_active": true, "kinetic_energy": "O 56%, P 43%", "motion": "stretches P–O symmetrically"}, {"frequency_cm-1": 908, "symmetry": "Au", "relative_intensity": 70, "raman_active": false, "kinetic_energy": "O 77%, P 23%", "motion": "stretches P–O"}, {"frequency_cm-1": 908, "symmetry": "Ag", "relative_intensity": null, "raman_active": true, "kinetic_energy": "O 78%, P 22%", "motion": "stretches P–O"}, {"frequency_cm-1": 963, "symmetry": "Au", "relative_intensity": 63, "raman_active": false, "kinetic_energy": "O 79%, P 21%", "motion": "stretches P–O antisymmetrically"}, {"frequency_cm-1": 973, "symmetry": "Ag", "relative_intensity": null, "raman_active": true, "kinetic_energy": "O 91%", "motion": "stretches P–O"}, {"frequency_cm-1": 997, "symmetry": "Au", "relative_intensity": 30, "raman_active": false, "kinetic_energy": "O 88%", "motion": "stretches P–O"}, {"frequency_cm-1": 1016, "symmetry": "Ag", "relative_intensity": null, "raman_active": true, "kinetic_energy": "O 66%, P 34%", "motion": "stretches P–O"}, {"frequency_cm-1": 1039, "symmetry": "Au", "relative_intensity": 19, "raman_active": false, "kinetic_energy": "O 67%, P 33%", "motion": "stretches P–O"}, {"frequency_cm-1": 1040, "symmetry": "Ag", "relative_intensity": null, "raman_active": true, "kinetic_energy": "O 73%, P 27%", "motion": "stretches P–O"}, {"frequency_cm-1": 1058, "symmetry": "Au", "relative_intensity": 100, "raman_active": false, "kinetic_energy": "O 58%, P 42%", "motion": "stretches P–O antisymmetrically"}, {"frequency_cm-1": 1068, "symmetry": "Ag", "relative_intensity": null, "raman_active": true, "kinetic_energy": "O 57%, P 43%", "motion": "stretches P–O antisymmetrically"}, {"frequency_cm-1": 1131, "symmetry": "Au", "relative_intensity": 63, "raman_active": false, "kinetic_energy": "O 56%, P 44%", "motion": "stretches P–O antisymmetrically"}, {"frequency_cm-1": 1132, "symmetry": "Ag", "relative_intensity": null, "raman_active": true, "kinetic_energy": "O 57%, P 43%", "motion": "stretches P–O antisymmetrically"}, {"frequency_cm-1": 1201, "symmetry": "Au", "relative_intensity": 77, "raman_active": false, "kinetic_energy": "O 57%, P 43%", "motion": "stretches P–O antisymmetrically"}, {"frequency_cm-1": 1204, "symmetry": "Ag", "relative_intensity": null, "raman_active": true, "kinetic_energy": "O 56%, P 44%", "motion": "stretches P–O antisymmetrically"}]}, "structure": {"cell": {"a": 5.475, "b": 7.21, "c": 7.609, "alpha": 102.42, "beta": 90.58, "gamma": 93.63}, "sites": [["Ba", "2i", 0.2224, 0.2712, 0.4342], ["Mn", "2i", 0.2057, 0.1224, 0.8971], ["P", "2i", 0.2856, 0.6766, 0.9025], ["P", "2i", 0.2871, 0.7681, 0.2929], ["O", "2i", 0.0656, 0.8899, 0.3059], ["O", "2i", 0.0944, 0.8268, 0.9013], ["O", "2i", 0.2274, 0.4945, 0.7692], ["O", "2i", 0.2667, 0.6245, 0.0988], ["O", "2i", 0.2797, 0.6483, 0.4333], ["O", "2i", 0.4577, 0.2304, 0.1074], ["O", "2i", 0.4742, 0.1089, 0.698]], "relaxed_in": "r²SCAN+U (U = 1.7 eV on Mn)", "starting_structure": "a calculated one from the Materials Project"}, "ground_state": {"method": "r²SCAN+U", "program": "dft", "energy_above_hull_meV_per_atom": 0, "magnetic_order": "antiferromagnetic"}, "notes_on_the_results": {"notes": ["The Born charges, as means over directions and each element's atoms, are 2.78 for Ba, 2.37 for Mn, 3.45 for P and −1.72 for O. A line's dipole needn't follow from the mean Born charges, since their principal values run from −2.99 to −1.03 for O."]}, "run_times": {"this_property": ["r²SCAN+U finite-difference Γ-point phonons with their ground state (44 atoms, 3×3×3 k-mesh, spin-polarised): 2.9 h on 16 vCPUs (AMD EPYC).", "r²SCAN+U single point with Berry-phase polarisation, 67 runs (44 atoms, 3×3×3 k-mesh, spin-polarised): 2.6 to 5.6 min each on 16 vCPUs (AMD EPYC), summing to 4.9 h.", "HSE06 single point (44 atoms, 8 k-points, spin-polarised): 66 s on 16 vCPUs (AMD EPYC).", "HSE06 DFPT permittivity and Born charges with their ground state (44 atoms, 8 k-points, spin-polarised): 27 min on 32 vCPUs (AMD EPYC).", "Together these used 139 vCPU-hours."]}}